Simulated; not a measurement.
{"formula": "Sr2SnSe5", "space_group": "P2_12_12", "property": "relaxed structure and ground state", "method": {"name": "rev-vdW-DF2", "program": "VASP 6.6.1", "in_general": "The crystal is relaxed with density functional theory in VASP, a plane-wave PAW code, using rev-vdW-DF2, a nonlocal van der Waals functional, with spin. DFT starts from a learned potential's guess (PET-MAD or PET-OMat) where that lies near the starting structure, and from the starting structure too where the guess goes far. A few collinear magnetic orders are tried wherever a moment survives, and the relaxation keeps the starting symmetry unless such an order lowers it. All this is at 0 K, for perfectly ordered crystals, without zero-point energy, spin–orbit coupling or a Hubbard U. VASP gives the energies, forces and stresses, and our own optimiser moves the atoms and the cell, with the stress corrected for the finite cutoff."}, "structure": {"cell": {"a": 12.144, "b": 16.544, "c": 8.592}, "sites": [["Sr", "4c", 0.1165, 0.1784, 0.2561], ["Sr", "4c", 0.1184, 0.1791, 0.7586], ["Sr", "4c", 0.2473, 0.4303, 0.2419], ["Sr", "4c", 0.2481, 0.43, 0.7387], ["Sn", "4c", 0.053, 0.6063, 0.5027], ["Sn", "4c", 0.0883, 0.671, 0.9853], ["Se", "2a", 0, 0, 0.3376], ["Se", "2a", 0, 0, 0.8347], ["Se", "2b", 0, 0.5, 0.2717], ["Se", "2b", 0, 0.5, 0.7272], ["Se", "4c", 0.0575, 0.8891, 0.5129], ["Se", "4c", 0.0615, 0.89, 0.0141], ["Se", "4c", 0.1245, 0.3247, 0.9948], ["Se", "4c", 0.1348, 0.3178, 0.495], ["Se", "4c", 0.1271, 0.7383, 0.7158], ["Se", "4c", 0.13, 0.7494, 0.236], ["Se", "4c", 0.2396, 0.072, 0.5141], ["Se", "4c", 0.2488, 0.5694, 0.9871]], "relaxed_in": "rev-vdW-DF2", "starting_structure": "a measured one from the Crystallography Open Database", "before_relaxation": {"space_group": "P2_12_12", "cell": {"a": 12.057, "b": 16.583, "c": 8.639}, "sites": [["Sr", "4c", 0.1148, 0.1787, 0.2545], ["Sr", "4c", 0.1172, 0.1793, 0.7584], ["Sr", "4c", 0.2457, 0.4294, 0.2415], ["Sr", "4c", 0.247, 0.4291, 0.7404], ["Sn", "4c", 0.053, 0.6034, 0.5], ["Sn", "4c", 0.0927, 0.674, 0.9855], ["Se", "2a", 0, 0, 0.3489], ["Se", "2a", 0, 0, 0.8433], ["Se", "2b", 0, 0.5, 0.273], ["Se", "2b", 0, 0.5, 0.7204], ["Se", "4c", 0.0579, 0.8914, 0.5117], ["Se", "4c", 0.061, 0.8933, 0.0115], ["Se", "4c", 0.1179, 0.3254, 0.9945], ["Se", "4c", 0.1279, 0.3186, 0.495], ["Se", "4c", 0.1309, 0.7389, 0.723], ["Se", "4c", 0.1333, 0.7482, 0.2344], ["Se", "4c", 0.2424, 0.0731, 0.5132], ["Se", "4c", 0.2454, 0.5698, 0.9876]]}}, "values": {"volume_Å3_per_atom": 26.97, "density_g_per_cm3": 5.3, "formation_energy_eV_per_atom": -1.232, "band_gap_eV": 0.79, "least_direct_gap_eV": 0.9, "magnetic_order": "none"}, "measured": ["Measured at an unlisted temperature: a = 12.057 Å, b = 16.583 Å and c = 8.639 Å (Assoud et al., Chemistry of Materials, 2004; COD 4000404). The relaxed volume is 0.1% smaller. In the measured cell, the relaxed fractional coordinates put every atom within 0.10 Å of its measured place. One Se atom's 2 nearest Se in the measured crystal lie at a mean of 2.40 Å, and in the relaxed one the same atoms lie at a mean of 2.50 Å. Either the calculation or the measurement may be at fault, since published coordinates are often much less sure than the cell."], "notes_on_the_results": {"notes": ["Relaxed Sr₂SnSe₅: space group P2_12_12, 64 atoms in the primitive cell, 26.97 Å³ per atom, 5.30 g/cm³", "Neighbours: Sr1, Sr2, Sr3 and Sr4 have 9 Se at 3.10 to 3.54 Å. Sn1 has 6 Se (5 at 2.59 to 2.99 and 1 at 3.42 Å). Sn2 has 4 Se (2 at 2.57, 1 at 2.59 and 1 at 2.61 Å) [SnSe₄, with angles of 98 to 141°]. Se1 and Se2 have 2 Se at 2.47 to 2.50 Å (104 to 105° apart) and 4 Sr at 3.34 to 3.36 Å. Se3 and Se4 have 2 Sn at 2.69 to 2.73 Å (87 to 88° apart) and 2 Sr at 3.23 Å. Se5 and Se6 have 1 Se at 2.47 to 2.50 Å and 4 Sr at 3.21 to 3.30 Å. Se7, Se8, Se11 and Se12 have 1 Sn at 2.57 to 2.60 Å and 4 Sr at 3.10 to 3.30 Å. Se9 has 2 Sn at 2.61 and 2.99 Å and 3 Sr (1 at 3.28, 1 at 3.30 and 1 at 3.54 Å). Se10 has 2 Sn at 2.57 and 3.42 Å and 3 Sr (1 at 3.23, 1 at 3.27 and 1 at 3.34 Å). The shortest Sn–Sn distance is 3.74 Å.", "Formation energy: −1.232 eV per atom, from fcc Sr (space group Fm-3m), grey Sn (space group Fd-3m) and trigonal Se (space group P3_121).", "Magnetism: no moments survive from a start with parallel spins.", "Band gap (rev-vdW-DF2): 0.79 eV, indirect, from the zone-boundary point k = (0, 0, 0.5) to Γ. The least direct gap is 0.90 eV, at a point near k = (0, 0.17, 0). Here k is in the reciprocal axes of the conventional cell."]}, "run_times": {"this_calculation": ["The learned potential PET-MAD, first guess at the structure, which DFT may not use (64 atoms): 13 s on 4 vCPUs (AMD EPYC).", "VASP, rev-vdW-DF2 single point, 2 runs (64 atoms): 14 min (4 k-points, spin-polarised, light settings) and 41 min (12 k-points) on 32 vCPUs.", "The learned potential PET-OMat, finite-difference Hessian to precondition DFT's relaxation (64 atoms): 15 s on 4 vCPUs (Intel Xeon).", "VASP, rev-vdW-DF2 relaxation (64 atoms, 8 k-points, 4 steps): 48 min on 32 vCPUs (AMD EPYC).", "VASP, rev-vdW-DF2 single point with band energies (64 atoms, 12 k-points, bands at 86 k-points): 4.7 h on 32 vCPUs (Intel Xeon).", "Together these used 205 vCPU-hours."]}}